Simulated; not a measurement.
{"formula": "YGe", "space_group": "I4_1/amd", "property": "magnetic moments under pressure", "method": {"name": "r²SCAN, from cells of slightly less and more volume with the shape and atoms relaxed, at 0 K", "program": "dft", "known_error": "In our tests of r²SCAN on three strongly magnetic metals, the net moment's fall with pressure was within 12% of the measured one in two of them, but three times too small in YFe₂, and in 29 crystals whose d ln m/d ln V was 1 or more, another meta-GGA found no magnetic order in half, and typically differed by a factor of two in the rest."}, "caution": "The crystal's structure or ground state is in some doubt; see the notes after the results.", "values": {"log_moment_slope_with_log_volume": -1.06, "hydrostatic_bulk_modulus_GPa": 80.8}, "structure": {"origin_choice": 2, "cell": {"a": 4.117, "c": 21.561}, "sites": [["Y", "8e", 0, 0.25, 0.0691], ["Ge", "8e", 0, 0.25, 0.2073]], "relaxed_in": "r²SCAN", "starting_structure": "a calculated one from the Alexandria database"}, "ground_state": {"method": "r²SCAN", "program": "dft", "energy_above_hull_meV_per_atom": 29, "magnetic_order": "ferromagnetic", "kind_of_order_is_decided_in_this_method": false}, "notes_on_the_results": {"notes": ["With 2% less and more volume (steps of 0.02 in ln V), and the shape and atoms relaxed, in the same magnetic order, the pressure changes by +1.69 and −1.55 GPa, which is a bulk modulus of 80.8 GPa. Each 1% of volume changes a by 0.34% and c by 0.33%.", "The integral of the spin density's size, which is 0.09 μB per atom, changes by +1.88% when squeezed and by −2.35% when stretched, so d ln m/d ln V is −1.06. The net moment changes by +0.003 and −0.004 μB per formula unit.", "The remaining notes are on the crystal's structure and ground state.", "The crystal lies 29 meV per atom above another structure of this formula, one from the Materials Project in space group Cmcm.", "The magnetic order is undecided, since the lowest states are too close to rank with confidence. DFT often gives a metal weak moments that the real one lacks, so this one's may not be real."]}, "run_times": {"this_property": ["r²SCAN relaxation in a fixed cell, 5 runs (8 atoms, 576 k-points, spin-polarised): from 11 s (1 step) to 22 s (4 steps) on 16 vCPUs (AMD EPYC), summing to 73 s."]}}